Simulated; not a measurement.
{"formula": "BaYPt2Zn2", "space_group": "P-3m1", "property": "orbital make-up of the electronic states", "method": {"name": "r²SCAN, with Löwdin's projections of the states", "program": "our DFT code", "known_error": "In our tests on 61 crystals, our DFT code and VASP agreed within 0.05 eV on a centre and 1 point on a share nine times in ten, but another choice of orbitals often changes a share by 10 to 60% of itself, and typically moves a centre by 0.1 eV, or by 0.3 for an early metal's d and 0.7 for a metal's p."}, "notes": ["Our DFT code projects the states on free atoms' orbitals, made orthogonal by Löwdin's method, and our own script averages over energy, so counts and shares are approximate.", "A shell's centre is the mean energy of the middle 80% of its filled states, over all its element's atoms, and its marks are the means around their 10% and 90% points. Its count includes its share of the bonds, so a formally empty shell has one too.", "In our tests against measurement (in arXiv:1505.05245 and arXiv:2007.11150), r²SCAN put the d states of Zn and Cd 1.6 to 3.2 eV too high.", "Energies are from the Fermi level, and states are counted down to −12 eV, or −17 for Ba 5p, Y 4d and Zn 3d. A shell may have gaps between its marks, so its centre is a mean and needn't be a level. Weight in a distant band can pull a mark far out, and the centre too.", "Densities of states are of both spins, and are converged to about 5%, except beside narrow peaks and in dips. Those at the Fermi level are averaged over about 0.1 eV, so beside a steep edge they take in its tail.", "The empty d shell of Ba is projected on for the shares, and not for the counts.", "The d shells of Ba and Y are wide enough to take in part of the neighbours' states, so their weight in the filled states and at the Fermi level can be too high.", "These states are calculated without spin–orbit coupling, which would split Ba 5p and Pt 5d."], "caution": "Some of these results are doubtful; see the notes after them.", "structure": {"cell": {"a": 4.441, "c": 8.084}, "sites": [["Ba", "1a", 0, 0, 0], ["Y", "1b", 0, 0, 0.5], ["Pt", "2d", "1/3", "2/3", 0.3047], ["Zn", "2d", "1/3", "2/3", 0.702]], "relaxed_in": "r²SCAN", "starting_structure": "a calculated one from the Alexandria database"}, "values": {"filled_shells": {"Ba 5p": {"electrons_per_atom": 6.0, "centre_eV": -13.85, "lower_mark_eV": -14.1, "upper_mark_eV": -13.7}, "Y 4d": {"electrons_per_atom": 2.3, "centre_eV": -2.97, "lower_mark_eV": -6.0, "upper_mark_eV": -0.3}, "Pt 5d": {"electrons_per_atom": 9.3, "centre_eV": -3.14, "lower_mark_eV": -4.4, "upper_mark_eV": -2.4}, "Zn 3d": {"electrons_per_atom": 10.0, "centre_eV": -7.41, "lower_mark_eV": -7.6, "upper_mark_eV": -7.2}}, "states_at_the_fermi_level_per_eV_per_atom": 0.62, "mean_states_per_eV_per_atom_in_ranges_from_the_fermi_level": {"−1.5 to 0 eV": 0.33, "−0.3 to 0 eV": 0.56, "0 to 0.3 eV": 0.58, "0 to 1.5 eV": 0.64}, "shares_at_the_fermi_level_percent": {"Y 4d": 30, "Ba 5d": 20, "Pt 5d": 8, "the rest": 41}, "states_at_the_fermi_level_per_eV_per_atom_of_its_element": {"Ba 5d": 0.74, "Y 4d": 1.11, "Pt 5d": 0.16, "Zn 3d": 0.008}}, "ground_state": {"method": "r²SCAN", "program": "our DFT code", "energy_above_hull_meV_per_atom": 15, "magnetic_order": "none"}, "notes_on_the_results": {"notes": ["Within 1.5 eV of the Fermi level the density of states, per eV and atom and averaged over about 0.1 eV, is highest (0.99) at +0.80 eV. Within 1.5 eV of the Fermi level it is lowest (0.21) at −0.80 eV.", "The rest of the states lies in shells that aren't named, such as most elements' outer s, or in no orbital, as between the atoms. At the Fermi level it is so large that the named shells are a poor description. Most metals' empty p shells aren't projected on, so their neighbours' counts and shares take in part of that weight."]}, "run_times": {"this_property": ["Our DFT code, r²SCAN single point with density of states, 2 runs (6 atoms, 405 k-points, 2,312-point k-mesh for the density of states): 12 s each on 16 vCPUs (AMD EPYC).", "Of these, the runs added for the analysis of the shells (methods run: r²SCAN) used 3.2 vCPU-minutes.", "Of these, the runs added for the analysis of the Fermi level (methods run: r²SCAN) used 3.2 vCPU-minutes.", "A calculation may also rest on runs that weren't added for it."]}}